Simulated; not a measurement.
{"formula": "FeNi5Sb", "space_group": "P4/mmm", "property": "Mössbauer parameters", "of": {"nucleus": "121Sb"}, "method": {"name": "r²SCAN", "program": "dft", "known_error": "In our tests its isomer shifts missed 16 measured ones by 0.5 mm/s on average, and its quadrupole couplings missed 83 measured ones of various elements, three of them Sb's, by 10% in the median."}, "notes": ["The parameters are for atoms at rest. Velocities are for the γ ray of 37.13 keV. The coupling is eQVzz, for the ground level's tabulated quadrupole moment Q of −543 mb (Stone, IAEA, INDC(NDS)-0833, 2021).", "The hyperfine field rests on the calculated magnetic order, leaves out its orbital and dipolar parts, and isn't given as a value. At Sb in Pd₂MnSb it was 15% too large (Phys. Rev. C 13, OSTI 7362589).", "The isomer shift is against InSb, from the density at the nucleus by a straight line that is fitted to the measured shifts of 16 sites. In our tests that line put InSb itself at +0.47 mm/s, and not at zero. How well it ranks similar crystals hasn't been tested.", "Spin–orbit coupling is left out, which can move the gradients at and beside Sb. In our tests it moved some heavy elements' by next to nothing, and Bi's in Bi₂Se₃ by over half.", "The gradients are those of the magnetic state, whose order, uneven filling of the orbitals or slight distortion can give a site a gradient or an asymmetry that the structure's symmetry forbids.", "The remaining notes are on the crystal's structure and ground state.", "r²SCAN puts the magnetic metals Cr, Fe and Co too low in energy beside many of their compounds, so one that has been made can seem unstable, most of all where that element is among its competing phases.", "r²SCAN can give a metal moments that are too large, or that the real one lacks, and can choose the wrong order."], "values": {"sites": {"Sb": {"isomer_shift_mm_per_s": 1.55, "quadrupole_coupling_mm_per_s": 4.21, "Vzz_1e21_V_per_m2": -9.61, "asymmetry": 0, "Vzz_axis": "along c", "contact_hyperfine_field_T": null}}}, "structure": {"cell": {"a": 3.551, "c": 7.146}, "sites": [["Fe", "1a", 0, 0, 0], ["Ni", "1c", 0.5, 0.5, 0], ["Ni", "4i", 0, 0.5, 0.2395], ["Sb", "1d", 0.5, 0.5, 0.5]], "relaxed_in": "r²SCAN", "starting_structure": "a calculated one from the Alexandria database"}, "ground_state": {"method": "r²SCAN", "program": "dft", "energy_above_hull_meV_per_atom": 91, "magnetic_order": "antiferromagnetic"}, "notes_on_the_results": {"notes": ["At Sb the calculation gives a contact hyperfine field of zero.", "By Löwdin's projections, Sb's valence shell holds 1.68 s and 3.68 p electrons, of which the p orbital along the axis of Vzz holds 1.28 electrons, and the two across it 1.20 each on average. These counts move charge from anions to cations, so they compare only between sites with like neighbours, and to about 0.03 electron. In our tests an imbalance of under 0.2 electron followed the gradient poorly. In a few test crystals an s electron was worth about −19 mm/s of shift, and a p electron +1."]}, "run_times": {"this_property": ["r²SCAN single point with electric field gradients, 2 runs (14 atoms, spin-polarised): 27 s (484 k-points) and 59 s (972 k-points) on 16 vCPUs (AMD EPYC).", "r²SCAN single point (14 atoms, 484 k-points, spin-polarised): 32 s on 16 vCPUs (Intel Xeon).", "Together these used 31 vCPU-minutes."]}}